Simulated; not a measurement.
{"material": "amorphous TiO₂ on 4H-SiC", "family": "amorphous insulators on GaN and silicon carbide", "design": {"channel": "4H-SiC", "host": "Ti", "guest": null, "share": 0.3, "nitrogen": 0}, "what": "one periodic stack of amorphous TiO₂ and 4H-SiC(0001), with two interfaces", "formula": "Ti32C120H24O76Si120", "method": "Quenched from the melt with the learned potential PET-MAD, and partly relaxed in r²SCAN with the channel's inner planes held. The barriers use this stack's line-up, HSE06 edges for the channel, and dielectric-dependent PBE0 edges for the vibrating glass. The channel is two mirrored halves, whose backs are capped with hydrogen and face each other across a gap.", "check_against_measurements": {"summary": "Barriers for holes were compared with 18 photoemission values from three groups, mostly of simple oxides on GaN. A change of insulator within one group's values was 0.63 eV off, against 1.03 eV for predicting no change, but among the metal oxides alone it was hardly better than predicting no change. Barriers for electrons failed the same check (1.6 eV off, no better than no change), and oxynitrides, the interface's own dipole and the other properties are unchecked.", "properties": {"barrier for holes": {"bar": "missed, with an error in a change of 0.63 eV, where 0.5 was allowed and predicting no change gives 1.03", "least_change_taken_as_resolved": "0.65 eV"}}, "failed": {"barrier for electrons": "an error in a change of 1.63 eV, against a bar of 0.50 and 1.60 for predicting no change"}}, "caveats": ["The hybrid's gaps of these glasses can miss those of real films by about 2 eV either way. Silica's is 9.9 eV against a measured 8.9 (Afanas'ev and Stesmans, 2000), and MgO's barriers on GaN are 2.3 eV for holes and 0.1 for electrons, against a measured 1.2 and 2.8 (Supardan and colleagues, 2019)."], "caution": "Some of these results are doubtful; see the notes after them.", "quench_ps": 13.8, "barriers_ev": {"electrons": -0.362, "holes": 1.886}, "r2scan_gap_at_one_k_point_ev": 1.412, "largest_force_left_ev_angstrom": 0.455, "structure_from_learned_potential": {"lattice_angstrom": [[9.228, 5.328, 0.0], [-9.228, 5.328, 0.0], [0.0, 0.0, 45.264]], "sites_fractional": [["Si", 0.9951, 0.5021, 0.606], ["Si", 0.1661, 0.8392, 0.6056], ["Si", 0.0045, 0.0059, 0.6058], ["Si", 0.1697, 0.339, 0.6052], ["Si", 0.3325, 0.676, 0.605], ["Si", 0.3346, 0.1729, 0.6044], ["Si", 0.5, 0.5069, 0.6047], ["Si", 0.6677, 0.8437, 0.6059], ["Si", 0.5015, 0.0068, 0.6048], ["Si", 0.6659, 0.3381, 0.6043], ["Si", 0.8276, 0.6701, 0.606], ["Si", 0.8335, 0.1717, 0.6061], ["C", 0.1625, 0.67, 0.592], ["C", 0.3338, 0.0047, 0.5913], ["C", 0.1683, 0.1718, 0.591], ["C", 0.3338, 0.5076, 0.5916], ["C", 0.5009, 0.8401, 0.5911], ["C", 0.5001, 0.3391, 0.5909], ["C", 0.6648, 0.6742, 0.5916], ["C", 0.837, 0.0065, 0.5922], ["C", 0.6678, 0.1716, 0.5911], ["C", 0.8314, 0.5049, 0.5914], ["C", 0.9981, 0.8356, 0.5923], ["C", 0.0006, 0.3373, 0.5925], ["Si", 0.1655, 0.667, 0.5501], ["Si", 0.3334, 0.0006, 0.5497], ["Si", 0.1667, 0.1673, 0.5497], ["Si", 0.3335, 0.5014, 0.5499], ["Si", 0.5003, 0.8344, 0.5497], ["Si", 0.5, 0.3342, 0.5495], ["Si", 0.6663, 0.6682, 0.55], ["Si", 0.8341, 0.0012, 0.5502], ["Si", 0.6669, 0.1673, 0.5497], ["Si", 0.8331, 0.501, 0.5499], ["Si", 0.9995, 0.8334, 0.5502], ["Si", 0.9999, 0.3337, 0.5503], ["C", 0.1667, 0.5, 0.536], ["C", 0.3333, 0.8333, 0.536], ["C", 0.1667, 1.0, 0.536], ["C", 0.3333, 0.3333, 0.536], ["C", 0.5, 0.6667, 0.536], ["C", 0.5, 0.1667, 0.536], ["C", 0.6667, 0.5, 0.536], ["C", 0.8333, 0.8333, 0.536], ["C", 0.6667, 1.0, 0.536], ["C", 0.8333, 0.3333, 0.536], ["C", 0.0, 0.6667, 0.536], ["C", 0.0, 0.1667, 0.536], ["Si", 0.1667, 0.5, 0.4942], ["Si", 0.3333, 0.8333, 0.4942], ["Si", 0.1667, 1.0, 0.4942], ["Si", 0.3333, 0.3333, 0.4942], ["Si", 0.5, 0.6667, 0.4942], ["Si", 0.5, 0.1667, 0.4942], ["Si", 0.6667, 0.5, 0.4942], ["Si", 0.8333, 0.8333, 0.4942], ["Si", 0.6667, 1.0, 0.4942], ["Si", 0.8333, 0.3333, 0.4942], ["Si", 0.0, 0.6667, 0.4942], ["Si", 0.0, 0.1667, 0.4942], ["C", 0.1667, 0.6667, 0.4802], ["C", 0.3333, 0.0, 0.4802], ["C", 0.1667, 0.1667, 0.4802], ["C", 0.3333, 0.5, 0.4802], ["C", 0.5, 0.8333, 0.4802], ["C", 0.5, 0.3333, 0.4802], ["C", 0.6667, 0.6667, 0.4802], ["C", 0.8333, 0.0, 0.4802], ["C", 0.6667, 0.1667, 0.4802], ["C", 0.8333, 0.5, 0.4802], ["C", 0.0, 0.8333, 0.4802], ["C", 0.0, 0.3333, 0.4802], ["Si", 0.1667, 0.6667, 0.4385], ["Si", 0.3333, 0.0, 0.4385], ["Si", 0.1667, 0.1667, 0.4385], ["Si", 0.3333, 0.5, 0.4385], ["Si", 0.5, 0.8333, 0.4385], ["Si", 0.5, 0.3333, 0.4385], ["Si", 0.6667, 0.6667, 0.4385], ["Si", 0.8333, 0.0, 0.4385], ["Si", 0.6667, 0.1667, 0.4385], ["Si", 0.8333, 0.5, 0.4385], ["Si", 0.0, 0.8333, 0.4385], ["Si", 0.0, 0.3333, 0.4385], ["C", 1.0, 0.5, 0.4248], ["C", 0.1667, 0.8333, 0.4248], ["C", 0.0, 0.0, 0.4248], ["C", 0.1667, 0.3333, 0.4248], ["C", 0.3333, 0.6667, 0.4248], ["C", 0.3333, 0.1667, 0.4248], ["C", 0.5, 0.5, 0.4248], ["C", 0.6667, 0.8333, 0.4248], ["C", 0.5, 1.0, 0.4248], ["C", 0.6667, 0.3333, 0.4248], ["C", 0.8333, 0.6667, 0.4248], ["C", 0.8333, 0.1667, 0.4248], ["Si", 1.0, 0.5, 0.3829], ["Si", 0.1667, 0.8333, 0.3829], ["Si", 0.0, 0.0, 0.3829], ["Si", 0.1667, 0.3333, 0.3829], ["Si", 0.3333, 0.6667, 0.3829], ["Si", 0.3333, 0.1667, 0.3829], ["Si", 0.5, 0.5, 0.3829], ["Si", 0.6667, 0.8333, 0.3829], ["Si", 0.5, 1.0, 0.3829], ["Si", 0.6667, 0.3333, 0.3829], ["Si", 0.8333, 0.6667, 0.3829], ["Si", 0.8333, 0.1667, 0.3829], ["C", 0.1667, 0.6667, 0.369], ["C", 0.3333, 0.0, 0.369], ["C", 0.1667, 0.1667, 0.369], ["C", 0.3333, 0.5, 0.369], ["C", 0.5, 0.8333, 0.369], ["C", 0.5, 0.3333, 0.369], ["C", 0.6667, 0.6667, 0.369], ["C", 0.8333, 0.0, 0.369], ["C", 0.6667, 0.1667, 0.369], ["C", 0.8333, 0.5, 0.369], ["C", 0.0, 0.8333, 0.369], ["C", 0.0, 0.3333, 0.369], ["H", 0.1667, 0.6667, 0.3454], ["H", 0.3333, 0.0, 0.3454], ["H", 0.1667, 0.1667, 0.3454], ["H", 0.3333, 0.5, 0.3454], ["H", 0.5, 0.8333, 0.3454], ["H", 0.5, 0.3333, 0.3454], ["H", 0.6667, 0.6667, 0.3454], ["H", 0.8333, 0.0, 0.3454], ["H", 0.6667, 0.1667, 0.3454], ["H", 0.8333, 0.5, 0.3454], ["H", 0.0, 0.8333, 0.3454], ["H", 0.0, 0.3333, 0.3454], ["Si", 1.0, 0.5001, 0.9994], ["Si", 0.1668, 0.8332, 0.9992], ["Si", 0.9967, 0.9986, 0.9987], ["Si", 0.1641, 0.3341, 0.0009], ["Si", 0.3388, 0.6655, 0.9988], ["Si", 0.3352, 0.1693, 0.999], ["Si", 0.5012, 0.4988, 0.0008], ["Si", 0.6657, 0.8338, 0.0003], ["Si", 0.4941, 0.997, 0.9992], ["Si", 0.6669, 0.3305, 0.9996], ["Si", 0.8332, 0.6665, 0.0002], ["Si", 0.8331, 0.1689, 0.0002], ["C", 0.1694, 0.6662, 0.0125], ["C", 0.3305, 0.0007, 0.0136], ["C", 0.1652, 0.1658, 0.0126], ["C", 0.3342, 0.499, 0.0144], ["C", 0.4993, 0.833, 0.0137], ["C", 0.502, 0.3333, 0.0137], ["C", 0.6668, 0.6667, 0.0139], ["C", 0.8327, 0.0009, 0.0136], ["C", 0.6632, 0.1633, 0.0137], ["C", 0.8331, 0.4996, 0.0136], ["C", 0.0002, 0.8334, 0.0135], ["C", 0.9992, 0.3349, 0.0145], ["Si", 0.1673, 0.6665, 0.0549], ["Si", 0.3327, 0.0002, 0.0553], ["Si", 0.1663, 0.166, 0.055], ["Si", 0.3335, 0.5001, 0.0557], ["Si", 0.4997, 0.8333, 0.0554], ["Si", 0.5004, 0.3331, 0.0555], ["Si", 0.6667, 0.6666, 0.0556], ["Si", 0.8333, 0.0003, 0.0554], ["Si", 0.6657, 0.1658, 0.0553], ["Si", 0.8333, 0.4999, 0.0554], ["Si", 0.0003, 0.8336, 0.0553], ["Si", 0.9999, 0.3339, 0.0558], ["C", 0.1667, 0.5, 0.0694], ["C", 0.3333, 0.8333, 0.0694], ["C", 0.1667, 1.0, 0.0694], ["C", 0.3333, 0.3333, 0.0694], ["C", 0.5, 0.6667, 0.0694], ["C", 0.5, 0.1667, 0.0694], ["C", 0.6667, 0.5, 0.0694], ["C", 0.8333, 0.8333, 0.0694], ["C", 0.6667, 1.0, 0.0694], ["C", 0.8333, 0.3333, 0.0694], ["C", 0.0, 0.6667, 0.0694], ["C", 0.0, 0.1667, 0.0694], ["Si", 0.1667, 0.5, 0.1113], ["Si", 0.3333, 0.8333, 0.1113], ["Si", 0.1667, 1.0, 0.1113], ["Si", 0.3333, 0.3333, 0.1113], ["Si", 0.5, 0.6667, 0.1113], ["Si", 0.5, 0.1667, 0.1113], ["Si", 0.6667, 0.5, 0.1113], ["Si", 0.8333, 0.8333, 0.1113], ["Si", 0.6667, 1.0, 0.1113], ["Si", 0.8333, 0.3333, 0.1113], ["Si", 0.0, 0.6667, 0.1113], ["Si", 0.0, 0.1667, 0.1113], ["C", 0.1667, 0.6667, 0.1252], ["C", 0.3333, 0.0, 0.1252], ["C", 0.1667, 0.1667, 0.1252], ["C", 0.3333, 0.5, 0.1252], ["C", 0.5, 0.8333, 0.1252], ["C", 0.5, 0.3333, 0.1252], ["C", 0.6667, 0.6667, 0.1252], ["C", 0.8333, 0.0, 0.1252], ["C", 0.6667, 0.1667, 0.1252], ["C", 0.8333, 0.5, 0.1252], ["C", 0.0, 0.8333, 0.1252], ["C", 0.0, 0.3333, 0.1252], ["Si", 0.1667, 0.6667, 0.1669], ["Si", 0.3333, 0.0, 0.1669], ["Si", 0.1667, 0.1667, 0.1669], ["Si", 0.3333, 0.5, 0.1669], ["Si", 0.5, 0.8333, 0.1669], ["Si", 0.5, 0.3333, 0.1669], ["Si", 0.6667, 0.6667, 0.1669], ["Si", 0.8333, 0.0, 0.1669], ["Si", 0.6667, 0.1667, 0.1669], ["Si", 0.8333, 0.5, 0.1669], ["Si", 0.0, 0.8333, 0.1669], ["Si", 0.0, 0.3333, 0.1669], ["C", 1.0, 0.5, 0.1807], ["C", 0.1667, 0.8333, 0.1807], ["C", 0.0, 0.0, 0.1807], ["C", 0.1667, 0.3333, 0.1807], ["C", 0.3333, 0.6667, 0.1807], ["C", 0.3333, 0.1667, 0.1807], ["C", 0.5, 0.5, 0.1807], ["C", 0.6667, 0.8333, 0.1807], ["C", 0.5, 1.0, 0.1807], ["C", 0.6667, 0.3333, 0.1807], ["C", 0.8333, 0.6667, 0.1807], ["C", 0.8333, 0.1667, 0.1807], ["Si", 1.0, 0.5, 0.2225], ["Si", 0.1667, 0.8333, 0.2225], ["Si", 0.0, 0.0, 0.2225], ["Si", 0.1667, 0.3333, 0.2225], ["Si", 0.3333, 0.6667, 0.2225], ["Si", 0.3333, 0.1667, 0.2225], ["Si", 0.5, 0.5, 0.2225], ["Si", 0.6667, 0.8333, 0.2225], ["Si", 0.5, 1.0, 0.2225], ["Si", 0.6667, 0.3333, 0.2225], ["Si", 0.8333, 0.6667, 0.2225], ["Si", 0.8333, 0.1667, 0.2225], ["C", 0.1667, 0.6667, 0.2364], ["C", 0.3333, 0.0, 0.2364], ["C", 0.1667, 0.1667, 0.2364], ["C", 0.3333, 0.5, 0.2364], ["C", 0.5, 0.8333, 0.2364], ["C", 0.5, 0.3333, 0.2364], ["C", 0.6667, 0.6667, 0.2364], ["C", 0.8333, 0.0, 0.2364], ["C", 0.6667, 0.1667, 0.2364], ["C", 0.8333, 0.5, 0.2364], ["C", 0.0, 0.8333, 0.2364], ["C", 0.0, 0.3333, 0.2364], ["H", 0.1667, 0.6667, 0.2601], ["H", 0.3333, 0.0, 0.2601], ["H", 0.1667, 0.1667, 0.2601], ["H", 0.3333, 0.5, 0.2601], ["H", 0.5, 0.8333, 0.2601], ["H", 0.5, 0.3333, 0.2601], ["H", 0.6667, 0.6667, 0.2601], ["H", 0.8333, 0.0, 0.2601], ["H", 0.6667, 0.1667, 0.2601], ["H", 0.8333, 0.5, 0.2601], ["H", 0.0, 0.8333, 0.2601], ["H", 0.0, 0.3333, 0.2601], ["O", 0.6234, 0.4698, 0.8519], ["O", 0.3171, 0.6205, 0.8579], ["Ti", 0.6644, 0.5572, 0.6711], ["O", 0.0798, 0.3531, 0.8768], ["Ti", 0.3169, 0.826, 0.6674], ["O", 0.1813, 0.726, 0.9142], ["O", 0.6763, 0.3235, 0.9634], ["O", 0.7878, 0.7974, 0.8287], ["O", 0.3433, 0.0197, 0.6837], ["O", 0.3437, 0.5141, 0.6901], ["O", 0.799, 0.3462, 0.859], ["Ti", 0.1024, 0.585, 0.725], ["O", 0.5758, 0.3316, 0.9064], ["O", 0.8437, 0.0004, 0.7846], ["Ti", 0.8797, 0.2446, 0.8716], ["O", 0.791, 0.5089, 0.6878], ["O", 0.9687, 0.4862, 0.6418], ["O", 0.0555, 0.5007, 0.7648], ["O", 0.4988, 0.504, 0.6412], ["Ti", 0.7365, 0.4466, 0.8811], ["O", 0.1667, 0.35, 0.9648], ["O", 0.6248, 0.6696, 0.6953], ["Ti", 0.0316, 0.8728, 0.7378], ["O", 0.7924, 0.2876, 0.7974], ["O", 0.5017, 0.3544, 0.6836], ["O", 0.1916, 0.3455, 0.6409], ["Ti", 0.8329, 0.3845, 0.6709], ["O", 0.175, 0.3388, 0.7981], ["O", 0.5797, 0.821, 0.7426], ["Ti", 0.7518, 0.1033, 0.8019], ["O", 0.7907, 0.0333, 0.6995], ["Ti", 0.9153, 0.2175, 0.7222], ["Ti", 0.3342, 0.8962, 0.9317], ["Ti", 0.2523, 0.9697, 0.7905], ["O", 0.6645, 0.1923, 0.685], ["O", 0.988, 0.4983, 0.9629], ["Ti", 0.2004, 0.2142, 0.7328], ["O", 0.3254, 0.1533, 0.8041], ["Ti", 0.9287, 0.4759, 0.7962], ["O", 0.6729, 0.8747, 0.6416], ["Ti", 0.7874, 0.9433, 0.7434], ["O", 0.836, 0.807, 0.7428], ["Ti", 0.331, 0.3717, 0.6681], ["O", 0.79, 0.1462, 0.7502], ["O", 0.3078, 0.641, 0.7373], ["Ti", 0.5011, 0.189, 0.6697], ["O", 0.3382, 0.9083, 0.7618], ["O", 0.3399, 0.179, 0.6409], ["O", 0.4933, 0.4936, 0.9641], ["Ti", 0.2481, 0.6773, 0.828], ["Ti", 0.3321, 0.4628, 0.9446], ["Ti", 0.2356, 0.2418, 0.8226], ["O", 0.0693, 0.0823, 0.8338], ["O", 0.8352, 0.5743, 0.799], ["Ti", 0.4371, 0.8193, 0.7699], ["O", 0.3283, 0.3636, 0.8524], ["O", 0.0638, 0.5418, 0.8254], ["O", 0.9683, 0.8001, 0.9168], ["Ti", 0.4721, 0.6923, 0.7079], ["O", 0.4683, 0.9803, 0.9638], ["O", 0.8186, 0.17, 0.6425], ["Ti", 0.2343, 0.462, 0.7666], ["O", 0.0432, 0.7084, 0.7364], ["O", 0.8427, 0.1952, 0.9648], ["O", 0.6611, 0.336, 0.6406], ["O", 0.7041, 0.7981, 0.9118], ["O", 0.8367, 0.6747, 0.9637], ["Ti", 0.2759, 0.4554, 0.8789], ["O", 0.3284, 0.7027, 0.6402], ["O", 0.9533, 0.4005, 0.7036], ["O", 0.0482, 0.8892, 0.7869], ["O", 0.9891, 0.0825, 0.7329], ["Ti", 0.7732, 0.6181, 0.8343], ["O", 0.2079, 0.0558, 0.7466], ["O", 0.1894, 0.693, 0.6911], ["O", 0.5681, 0.9565, 0.7949], ["Ti", 0.8471, 0.8275, 0.9396], ["O", 0.5059, 0.0152, 0.6415], ["Ti", 0.6797, 0.014, 0.6672], ["O", 0.1798, 0.8594, 0.642], ["O", 0.7986, 0.6625, 0.6415], ["O", 0.046, 0.8991, 0.6972], ["O", 0.1653, 0.8241, 0.9629], ["O", 0.3937, 0.5879, 0.9115], ["Ti", 0.5385, 0.7684, 0.9291], ["O", 0.8715, 0.4959, 0.9152], ["O", 0.3331, 0.6491, 0.7933], ["O", 0.6682, 0.8278, 0.9642], ["Ti", 0.4031, 0.228, 0.9238], ["O", 0.2648, 0.8561, 0.8195], ["O", 0.3511, 0.1862, 0.9632], ["Ti", 0.0167, 0.672, 0.933], ["O", 0.3598, 0.6571, 0.9625], ["O", 0.881, 0.63, 0.8643], ["Ti", 0.1592, 0.0109, 0.669], ["O", 0.3415, 0.3842, 0.7513], ["O", 0.2154, 0.1986, 0.6915], ["Ti", 0.9359, 0.9396, 0.8108], ["O", 0.8118, 0.1095, 0.8395], ["O", 0.0305, 0.0109, 0.6415], ["O", 0.3337, 0.0426, 0.9118], ["O", 0.1104, 0.3397, 0.735], ["O", 0.4818, 0.8805, 0.9128], ["O", 0.3019, 0.326, 0.9141], ["Ti", 0.8234, 0.327, 0.9413], ["O", 0.4918, 0.8495, 0.6872], ["O", 0.9756, 0.9844, 0.9627], ["O", 0.8042, 0.2123, 0.9081]]}, "structure_after_r2scan": {"lattice_angstrom": [[9.228, 5.328, 0.0], [-9.228, 5.328, 0.0], [0.0, 0.0, 45.264]], "sites_fractional": [["Si", 0.9962, 0.4982, 0.6061], ["Si", 0.1667, 0.8343, 0.6055], ["Si", 0.0041, 0.0016, 0.6056], ["Si", 0.1694, 0.3345, 0.6053], ["Si", 0.3335, 0.6715, 0.6049], ["Si", 0.334, 0.168, 0.6044], ["Si", 0.5, 0.5015, 0.6047], ["Si", 0.6682, 0.8392, 0.605], ["Si", 0.5009, 0.0023, 0.6043], ["Si", 0.6661, 0.3343, 0.6044], ["Si", 0.8287, 0.6653, 0.6057], ["Si", 0.8331, 0.17, 0.605], ["C", 0.1635, 0.6662, 0.5922], ["C", 0.3331, 0.0006, 0.5913], ["C", 0.168, 0.168, 0.5911], ["C", 0.3341, 0.5036, 0.5919], ["C", 0.5008, 0.8361, 0.5909], ["C", 0.5, 0.3347, 0.591], ["C", 0.6653, 0.6698, 0.5918], ["C", 0.8374, 0.0039, 0.592], ["C", 0.6664, 0.1683, 0.5907], ["C", 0.8323, 0.5009, 0.5915], ["C", 0.9985, 0.8319, 0.5923], ["C", 0.0018, 0.3347, 0.5922], ["Si", 0.1655, 0.6663, 0.5501], ["Si", 0.3332, 1.0, 0.5497], ["Si", 0.1667, 0.1668, 0.5497], ["Si", 0.3335, 0.5008, 0.5499], ["Si", 0.5002, 0.8337, 0.5496], ["Si", 0.4999, 0.3333, 0.5496], ["Si", 0.6662, 0.6672, 0.5499], ["Si", 0.8345, 0.0009, 0.55], ["Si", 0.6664, 0.1668, 0.5495], ["Si", 0.8333, 0.5002, 0.5499], ["Si", 0.9996, 0.8326, 0.5502], ["Si", 0.0004, 0.3334, 0.5501], ["C", 0.1667, 0.5, 0.536], ["C", 0.3333, 0.8333, 0.536], ["C", 0.1667, 1.0, 0.536], ["C", 0.3333, 0.3333, 0.536], ["C", 0.5, 0.6667, 0.536], ["C", 0.5, 0.1667, 0.536], ["C", 0.6667, 0.5, 0.536], ["C", 0.8333, 0.8333, 0.536], ["C", 0.6667, 1.0, 0.536], ["C", 0.8333, 0.3333, 0.536], ["C", 0.0, 0.6667, 0.536], ["C", 0.0, 0.1667, 0.536], ["Si", 0.1667, 0.5, 0.4942], ["Si", 0.3333, 0.8333, 0.4942], ["Si", 0.1667, 1.0, 0.4942], ["Si", 0.3333, 0.3333, 0.4942], ["Si", 0.5, 0.6667, 0.4942], ["Si", 0.5, 0.1667, 0.4942], ["Si", 0.6667, 0.5, 0.4942], ["Si", 0.8333, 0.8333, 0.4942], ["Si", 0.6667, 1.0, 0.4942], ["Si", 0.8333, 0.3333, 0.4942], ["Si", 0.0, 0.6667, 0.4942], ["Si", 0.0, 0.1667, 0.4942], ["C", 0.1667, 0.6667, 0.4802], ["C", 0.3333, 0.0, 0.4802], ["C", 0.1667, 0.1667, 0.4802], ["C", 0.3333, 0.5, 0.4802], ["C", 0.5, 0.8333, 0.4802], ["C", 0.5, 0.3333, 0.4802], ["C", 0.6667, 0.6667, 0.4802], ["C", 0.8333, 0.0, 0.4802], ["C", 0.6667, 0.1667, 0.4802], ["C", 0.8333, 0.5, 0.4802], ["C", 0.0, 0.8333, 0.4802], ["C", 0.0, 0.3333, 0.4802], ["Si", 0.1667, 0.6667, 0.4385], ["Si", 0.3333, 0.0, 0.4385], ["Si", 0.1667, 0.1667, 0.4385], ["Si", 0.3333, 0.5, 0.4385], ["Si", 0.5, 0.8333, 0.4385], ["Si", 0.5, 0.3333, 0.4385], ["Si", 0.6667, 0.6667, 0.4385], ["Si", 0.8333, 0.0, 0.4385], ["Si", 0.6667, 0.1667, 0.4385], ["Si", 0.8333, 0.5, 0.4385], ["Si", 0.0, 0.8333, 0.4385], ["Si", 0.0, 0.3333, 0.4385], ["C", 1.0, 0.5, 0.4248], ["C", 0.1667, 0.8333, 0.4248], ["C", 0.0, 0.0, 0.4248], ["C", 0.1667, 0.3333, 0.4248], ["C", 0.3333, 0.6667, 0.4248], ["C", 0.3333, 0.1667, 0.4248], ["C", 0.5, 0.5, 0.4248], ["C", 0.6667, 0.8333, 0.4248], ["C", 0.5, 1.0, 0.4248], ["C", 0.6667, 0.3333, 0.4248], ["C", 0.8333, 0.6667, 0.4248], ["C", 0.8333, 0.1667, 0.4248], ["Si", 1.0, 0.5, 0.3829], ["Si", 0.1667, 0.8333, 0.3829], ["Si", 0.0, 0.0, 0.3829], ["Si", 0.1667, 0.3333, 0.3829], ["Si", 0.3333, 0.6667, 0.3829], ["Si", 0.3333, 0.1667, 0.3829], ["Si", 0.5, 0.5, 0.3829], ["Si", 0.6667, 0.8333, 0.3829], ["Si", 0.5, 1.0, 0.3829], ["Si", 0.6667, 0.3333, 0.3829], ["Si", 0.8333, 0.6667, 0.3829], ["Si", 0.8333, 0.1667, 0.3829], ["C", 0.1667, 0.6667, 0.369], ["C", 0.3333, 0.0, 0.369], ["C", 0.1667, 0.1667, 0.369], ["C", 0.3333, 0.5, 0.369], ["C", 0.5, 0.8333, 0.369], ["C", 0.5, 0.3333, 0.369], ["C", 0.6667, 0.6667, 0.369], ["C", 0.8333, 0.0, 0.369], ["C", 0.6667, 0.1667, 0.369], ["C", 0.8333, 0.5, 0.369], ["C", 0.0, 0.8333, 0.369], ["C", 0.0, 0.3333, 0.369], ["H", 0.1667, 0.6667, 0.3454], ["H", 0.3333, 0.0, 0.3454], ["H", 0.1667, 0.1667, 0.3454], ["H", 0.3333, 0.5, 0.3454], ["H", 0.5, 0.8333, 0.3454], ["H", 0.5, 0.3333, 0.3454], ["H", 0.6667, 0.6667, 0.3454], ["H", 0.8333, 0.0, 0.3454], ["H", 0.6667, 0.1667, 0.3454], ["H", 0.8333, 0.5, 0.3454], ["H", 0.0, 0.8333, 0.3454], ["H", 0.0, 0.3333, 0.3454], ["Si", 0.9997, 0.4986, 0.0004], ["Si", 0.167, 0.8314, 0.9996], ["Si", 0.9965, 0.9967, 0.9991], ["Si", 0.1633, 0.3313, 0.0013], ["Si", 0.3385, 0.6634, 0.9992], ["Si", 0.3356, 0.167, 0.9999], ["Si", 0.5017, 0.4975, 0.0016], ["Si", 0.6658, 0.8322, 0.0004], ["Si", 0.4944, 0.9955, 0.9998], ["Si", 0.6665, 0.3296, 0.0007], ["Si", 0.8335, 0.6653, 0.0007], ["Si", 0.8326, 0.1674, 0.0012], ["C", 0.1695, 0.6648, 0.0128], ["C", 0.3307, 0.9987, 0.0139], ["C", 0.1652, 0.1639, 0.0128], ["C", 0.3337, 0.4969, 0.0145], ["C", 0.4996, 0.8316, 0.0137], ["C", 0.5018, 0.332, 0.0143], ["C", 0.6672, 0.6658, 0.0141], ["C", 0.8325, 0.9995, 0.0137], ["C", 0.6628, 0.162, 0.0141], ["C", 0.833, 0.4986, 0.014], ["C", 0.0006, 0.8321, 0.0136], ["C", 0.9995, 0.3335, 0.0149], ["Si", 0.1675, 0.6662, 0.0551], ["Si", 0.3325, 0.9998, 0.0555], ["Si", 0.1661, 0.1656, 0.0552], ["Si", 0.3333, 0.4997, 0.0559], ["Si", 0.4998, 0.833, 0.0554], ["Si", 0.5005, 0.333, 0.0558], ["Si", 0.6668, 0.6665, 0.0558], ["Si", 0.833, 0.9999, 0.0555], ["Si", 0.6654, 0.1654, 0.0556], ["Si", 0.8332, 0.4998, 0.0557], ["Si", 0.0004, 0.8334, 0.0554], ["Si", 0.0, 0.3337, 0.056], ["C", 0.1667, 0.5, 0.0694], ["C", 0.3333, 0.8333, 0.0694], ["C", 0.1667, 1.0, 0.0694], ["C", 0.3333, 0.3333, 0.0694], ["C", 0.5, 0.6667, 0.0694], ["C", 0.5, 0.1667, 0.0694], ["C", 0.6667, 0.5, 0.0694], ["C", 0.8333, 0.8333, 0.0694], ["C", 0.6667, 1.0, 0.0694], ["C", 0.8333, 0.3333, 0.0694], ["C", 0.0, 0.6667, 0.0694], ["C", 0.0, 0.1667, 0.0694], ["Si", 0.1667, 0.5, 0.1113], ["Si", 0.3333, 0.8333, 0.1113], ["Si", 0.1667, 1.0, 0.1113], ["Si", 0.3333, 0.3333, 0.1113], ["Si", 0.5, 0.6667, 0.1113], ["Si", 0.5, 0.1667, 0.1113], ["Si", 0.6667, 0.5, 0.1113], ["Si", 0.8333, 0.8333, 0.1113], ["Si", 0.6667, 1.0, 0.1113], ["Si", 0.8333, 0.3333, 0.1113], ["Si", 0.0, 0.6667, 0.1113], ["Si", 0.0, 0.1667, 0.1113], ["C", 0.1667, 0.6667, 0.1252], ["C", 0.3333, 0.0, 0.1252], ["C", 0.1667, 0.1667, 0.1252], ["C", 0.3333, 0.5, 0.1252], ["C", 0.5, 0.8333, 0.1252], ["C", 0.5, 0.3333, 0.1252], ["C", 0.6667, 0.6667, 0.1252], ["C", 0.8333, 0.0, 0.1252], ["C", 0.6667, 0.1667, 0.1252], ["C", 0.8333, 0.5, 0.1252], ["C", 0.0, 0.8333, 0.1252], ["C", 0.0, 0.3333, 0.1252], ["Si", 0.1667, 0.6667, 0.1669], ["Si", 0.3333, 0.0, 0.1669], ["Si", 0.1667, 0.1667, 0.1669], ["Si", 0.3333, 0.5, 0.1669], ["Si", 0.5, 0.8333, 0.1669], ["Si", 0.5, 0.3333, 0.1669], ["Si", 0.6667, 0.6667, 0.1669], ["Si", 0.8333, 0.0, 0.1669], ["Si", 0.6667, 0.1667, 0.1669], ["Si", 0.8333, 0.5, 0.1669], ["Si", 0.0, 0.8333, 0.1669], ["Si", 0.0, 0.3333, 0.1669], ["C", 1.0, 0.5, 0.1807], ["C", 0.1667, 0.8333, 0.1807], ["C", 0.0, 0.0, 0.1807], ["C", 0.1667, 0.3333, 0.1807], ["C", 0.3333, 0.6667, 0.1807], ["C", 0.3333, 0.1667, 0.1807], ["C", 0.5, 0.5, 0.1807], ["C", 0.6667, 0.8333, 0.1807], ["C", 0.5, 1.0, 0.1807], ["C", 0.6667, 0.3333, 0.1807], ["C", 0.8333, 0.6667, 0.1807], ["C", 0.8333, 0.1667, 0.1807], ["Si", 1.0, 0.5, 0.2225], ["Si", 0.1667, 0.8333, 0.2225], ["Si", 0.0, 0.0, 0.2225], ["Si", 0.1667, 0.3333, 0.2225], ["Si", 0.3333, 0.6667, 0.2225], ["Si", 0.3333, 0.1667, 0.2225], ["Si", 0.5, 0.5, 0.2225], ["Si", 0.6667, 0.8333, 0.2225], ["Si", 0.5, 1.0, 0.2225], ["Si", 0.6667, 0.3333, 0.2225], ["Si", 0.8333, 0.6667, 0.2225], ["Si", 0.8333, 0.1667, 0.2225], ["C", 0.1667, 0.6667, 0.2364], ["C", 0.3333, 0.0, 0.2364], ["C", 0.1667, 0.1667, 0.2364], ["C", 0.3333, 0.5, 0.2364], ["C", 0.5, 0.8333, 0.2364], ["C", 0.5, 0.3333, 0.2364], ["C", 0.6667, 0.6667, 0.2364], ["C", 0.8333, 0.0, 0.2364], ["C", 0.6667, 0.1667, 0.2364], ["C", 0.8333, 0.5, 0.2364], ["C", 0.0, 0.8333, 0.2364], ["C", 0.0, 0.3333, 0.2364], ["H", 0.1667, 0.6667, 0.2601], ["H", 0.3333, 0.0, 0.2601], ["H", 0.1667, 0.1667, 0.2601], ["H", 0.3333, 0.5, 0.2601], ["H", 0.5, 0.8333, 0.2601], ["H", 0.5, 0.3333, 0.2601], ["H", 0.6667, 0.6667, 0.2601], ["H", 0.8333, 0.0, 0.2601], ["H", 0.6667, 0.1667, 0.2601], ["H", 0.8333, 0.5, 0.2601], ["H", 0.0, 0.8333, 0.2601], ["H", 0.0, 0.3333, 0.2601], ["O", 0.6434, 0.4598, 0.8517], ["O", 0.3601, 0.5798, 0.8562], ["Ti", 0.6707, 0.5325, 0.6693], ["O", 0.0984, 0.3377, 0.8801], ["Ti", 0.3267, 0.8186, 0.6678], ["O", 0.1848, 0.7189, 0.9153], ["O", 0.6748, 0.3239, 0.9643], ["O", 0.8263, 0.7801, 0.8258], ["O", 0.3434, 0.0061, 0.6841], ["O", 0.3493, 0.498, 0.6897], ["O", 0.8152, 0.3285, 0.8593], ["Ti", 0.1098, 0.5666, 0.7249], ["O", 0.5918, 0.3181, 0.9068], ["O", 0.9118, 0.0337, 0.7906], ["Ti", 0.8954, 0.233, 0.8759], ["O", 0.7974, 0.4874, 0.6878], ["O", 0.9745, 0.4804, 0.6421], ["O", 0.0846, 0.4823, 0.7648], ["O", 0.4991, 0.4898, 0.6412], ["Ti", 0.7504, 0.4292, 0.8811], ["O", 0.1642, 0.3434, 0.965], ["O", 0.6356, 0.649, 0.6935], ["Ti", 0.0298, 0.8497, 0.7359], ["O", 0.839, 0.2473, 0.801], ["O", 0.5006, 0.3363, 0.684], ["O", 0.1909, 0.3357, 0.6411], ["Ti", 0.8424, 0.3653, 0.6704], ["O", 0.2226, 0.3225, 0.7984], ["O", 0.6045, 0.7893, 0.7405], ["Ti", 0.783, 0.067, 0.8118], ["O", 0.832, 0.056, 0.6889], ["Ti", 0.9179, 0.1814, 0.7198], ["Ti", 0.3377, 0.8884, 0.9327], ["Ti", 0.299, 0.9322, 0.7979], ["O", 0.6638, 0.1789, 0.6849], ["O", 0.9862, 0.4955, 0.9638], ["Ti", 0.2025, 0.1817, 0.7318], ["O", 0.3651, 0.122, 0.8068], ["Ti", 0.9618, 0.4434, 0.7976], ["O", 0.6756, 0.8676, 0.6407], ["Ti", 0.7961, 0.9314, 0.7562], ["O", 0.8755, 0.8075, 0.7629], ["Ti", 0.3318, 0.3554, 0.6671], ["O", 0.7807, 0.1014, 0.7457], ["O", 0.3313, 0.6174, 0.7378], ["Ti", 0.5021, 0.1753, 0.6695], ["O", 0.3776, 0.8861, 0.7656], ["O", 0.3371, 0.1681, 0.6412], ["O", 0.4957, 0.4923, 0.9648], ["Ti", 0.2911, 0.6414, 0.8283], ["Ti", 0.3323, 0.4562, 0.9459], ["Ti", 0.2648, 0.2069, 0.8226], ["O", 0.0944, 0.0491, 0.8302], ["O", 0.8555, 0.5267, 0.8], ["Ti", 0.4643, 0.7801, 0.7683], ["O", 0.331, 0.3034, 0.8564], ["O", 0.0995, 0.5194, 0.8261], ["O", 0.9713, 0.7965, 0.9172], ["Ti", 0.4883, 0.6777, 0.7056], ["O", 0.4698, 0.9799, 0.9643], ["O", 0.8171, 0.1755, 0.641], ["Ti", 0.2537, 0.4307, 0.7653], ["O", 0.045, 0.6834, 0.7367], ["O", 0.8404, 0.1941, 0.9658], ["O", 0.6627, 0.3327, 0.6411], ["O", 0.7027, 0.7822, 0.9121], ["O", 0.8387, 0.672, 0.9641], ["Ti", 0.2915, 0.4172, 0.8807], ["O", 0.3322, 0.6946, 0.6405], ["O", 0.967, 0.3805, 0.7044], ["O", 0.1035, 0.8344, 0.7965], ["O", 0.9635, 0.0259, 0.7314], ["Ti", 0.8004, 0.596, 0.833], ["O", 0.1907, 0.0164, 0.7485], ["O", 0.2102, 0.685, 0.6936], ["O", 0.6332, 0.9063, 0.7906], ["Ti", 0.8489, 0.8231, 0.9401], ["O", 0.5044, 0.0071, 0.6412], ["Ti", 0.6834, 0.0081, 0.6653], ["O", 0.1811, 0.8483, 0.6423], ["O", 0.803, 0.651, 0.6414], ["O", 0.0394, 0.8709, 0.6957], ["O", 0.1669, 0.8209, 0.9633], ["O", 0.3901, 0.5724, 0.9121], ["Ti", 0.539, 0.7552, 0.9293], ["O", 0.8781, 0.4919, 0.9156], ["O", 0.3683, 0.6154, 0.7926], ["O", 0.6683, 0.8237, 0.9642], ["Ti", 0.4189, 0.2202, 0.9257], ["O", 0.3415, 0.8342, 0.8254], ["O", 0.3541, 0.1823, 0.9642], ["Ti", 0.0199, 0.6698, 0.9335], ["O", 0.3597, 0.6522, 0.9629], ["O", 0.9038, 0.6093, 0.8635], ["Ti", 0.1547, 0.991, 0.6676], ["O", 0.3522, 0.348, 0.7472], ["O", 0.2092, 0.1764, 0.6911], ["Ti", 0.9762, 0.9015, 0.8048], ["O", 0.8166, 0.0719, 0.8502], ["O", 0.0293, 0.0003, 0.6414], ["O", 0.3397, 0.0366, 0.9128], ["O", 0.1065, 0.2876, 0.7394], ["O", 0.4849, 0.8709, 0.9139], ["O", 0.3174, 0.3165, 0.9159], ["Ti", 0.8237, 0.3273, 0.9432], ["O", 0.5049, 0.843, 0.6873], ["O", 0.9748, 0.98, 0.9631], ["O", 0.8147, 0.2097, 0.9107]]}, "definitions": "The barrier for holes is the channel's valence edge less the insulator's, and that for electrons is the insulator's conduction edge less the channel's. By our own rule, the glass's valence edge passes over one filled level for every 20 anions, which in oxides usually puts it 0.2 to 0.7 eV under the highest, and with nitrogen can put it further. Its conduction edge passes over up to as many empty levels that are spread over fewer than ten atoms.", "notes_on_the_results": {"known_limit": "Against 12 measured cases on GaN and SiC, ten of this method's conduction edges were within about 0.8 eV, as often high as low. MgO's was about 3 eV too low, and that of an oxide of Al and Ti 1.5 eV too high. So a change in the barrier for electrons between insulators was no better than predicting none. "}, "run_times": ["r²SCAN and HSE06 on the channel's crystal (8 atoms): 8 s on 16 vCPUs (Intel Xeon).", "melt, quench and vibrations of the glass with PET-MAD, 6 runs (105 atoms): 1,273 to 3,228 s each on 4 vCPUs (AMD EPYC, Intel Xeon).", "r²SCAN relaxation of the glass in the DFT code, 6 runs (105 atoms): 143 to 1,404 s each on 16 vCPUs (AMD EPYC, Intel Xeon).", "levels of the glass in the DFT code, once with HSE06 and twice with dielectric-dependent PBE0, 6 runs (105 atoms): 282 to 732 s each on 16 vCPUs (AMD EPYC).", "melt and quench of the insulator on the channel with PET-MAD, 10 runs (276 atoms): 699 to 2,722 s each on 16 vCPUs (AMD EPYC, Intel Xeon).", "r²SCAN relaxation of the stack in the DFT code, 10 runs (372 atoms): 175 to 403 s each on 16 vCPUs (AMD EPYC, Intel Xeon)."]}